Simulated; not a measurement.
{"series": "Core levels of the products of the adsorption of the hydrogen halides on AlN(10-10), with one OH on each top Al and one H on each top N", "what_changes": "the halogen", "about": "These values are gathered from the members' own records, and the series may have further members that aren't given here. A pair of members is compared in the methods that have both. The methods disagree on it if two put it in opposite orders, each by more than any stated margin, and it's otherwise too close to tell if one is within that margin. Signs are counted likewise. A percentage is null where the mean size is within the margin. Agreement between methods doesn't show that they're right.", "quantities": [{"quantity": "shift of the named atom's line from the free molecule's, in eV", "methods_and_checks": ["Plane-wave PAW DFT in VASP 6.6.1, as the difference of total energies with and without a core hole, corrected on a surface for the hole's periodic images. Each functional takes the same structure, which r²SCAN+rVV10 in our DFT code relaxed, mostly from a learned potential's proposal. Each element's binding energies are tied to one measured line, so the functionals' agreement on their size shows little, and it's their changes between members that test them. The runs have a frozen core, and on our test molecules r²SCAN's 2p shifts of Al, Si, P and S were on average 6 to 7% larger than all-electron PySCF's, by up to 0.6 eV, and some metals' were off by as large a share or more. A small shift whose initial- and final-state parts nearly cancel can be off by a larger one. A member with unlike atoms of an element gives the sort that its note names. Unless the quantity names an element, that atom can be of another element from one member to the next, as the one that binds comes first. Outside metals each face has its own zero, its vacuum level, so a change of binding energy between faces includes that of their potentials, and spectra wouldn't show it as it stands. Members can differ in their site and coverage, and their own records have the known errors."], "members": [{"member": "HCl", "note": "2p3/2 of Cl (which has no bond to the surface); counted from free HCl's Cl bonded to H; its sort is unchecked against measurements", "r²SCAN": -4.78, "HSE06": -4.82, "PBEsol": -4.71}, {"member": "HBr", "note": "3d5/2 of Br (which has no bond to the surface); counted from free HBr's Br bonded to H; its sort is unchecked against measurements", "r²SCAN": -4.45, "HSE06": -4.48, "PBEsol": -4.37}], "agreement": {"margin": 0.1, "all methods": {"on_each_member's_sign": {"agree": 2, "disagree": 0}, "on_each_pair's_order": {"agree": 1, "disagree": 0}}, "HSE06 against r²SCAN": {"on_each_member's_sign": {"agree": 2, "disagree": 0}, "on_each_pair's_order": {"agree": 1, "disagree": 0}, "mean_difference": -0.035, "mean_absolute_difference_as_percent_of_the_mean_size": 0.8, "mean_absolute_difference_in_changes_between_members_as_percent_of_their_mean_size": 3.0}, "PBEsol against r²SCAN": {"on_each_member's_sign": {"agree": 2, "disagree": 0}, "on_each_pair's_order": {"agree": 1, "disagree": 0}, "mean_difference": 0.075, "mean_absolute_difference_as_percent_of_the_mean_size": 1.6, "mean_absolute_difference_in_changes_between_members_as_percent_of_their_mean_size": 3.0}}}]}